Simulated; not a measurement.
{"formula": "La8Ir5Pt", "space_group": "I-4", "property": "relaxed structure and formation energy", "method": {"name": "r²SCAN", "program": "our DFT code", "known_error": "On alloys and other crystals with few anions or none in our tests, it missed measured formation enthalpies by 0.05 eV per atom and volumes by 1.5% on average. Its competing phases and elements may have used any of our builds. Put on one zero, their energies agreed within 0.13 meV per atom in nine of ten, but about one magnetic run in fifty ended in another state."}, "notes": ["A learned potential took the relaxation's first steps, and DFT finished it. No distortion of lower symmetry was looked for, except any that an order of spins or orbitals brings, so the crystal may be unstable against one.", "The values with spin–orbit coupling rest on a further run, with no atom moved. All the others leave it out. In our tests on six compounds, our DFT code and VASP differed by 0.01 eV per atom on average in the coupling's effect on the formation energy.", "The hull is built from a list of measured and predicted phases of these elements, in the same method. Most of those were relaxed by a learned potential and then loosely by DFT, which in a few left the potential's cell as it was.", "In our tests the cohesive energies of 22 transition metals missed by 0.4 eV per atom on average, and a compound carries its elements' errors in proportion.", "The states at the Fermi level are averaged over about 0.1 eV.", "A label such as La1 counts that element's sites, in the structure's order.", "The formation energy is relative to double hcp La, fcc Ir and fcc Pt.", "Our list of phases has no other structure of this formula, so none was compared."], "structure": {"cell": {"a": 9.049, "c": 8.961}, "sites": [["La", "8g", 0.0559, 0.3045, 0.9296], ["La", "8g", 0.0592, 0.1883, 0.3209], ["Ir", "2a", 0, 0, 0], ["Ir", "8g", 0.1287, 0.2478, 0.6244], ["Pt", "2c", 0, 0.5, 0.25]], "relaxed_in": "r²SCAN", "before_relaxation": {"source": "a calculated one from the Alexandria database", "space_group": "I-4", "cell": {"a": 9.045, "c": 8.982}, "sites": [["La", "8g", 0.0587, 0.3072, 0.9319], ["La", "8g", 0.0611, 0.1862, 0.318], ["Ir", "2a", 0, 0, 0], ["Ir", "8g", 0.1277, 0.2483, 0.6244], ["Pt", "2c", 0, 0.5, 0.25]]}}, "values": {"formation_energy_eV_per_atom": -0.839, "energy_above_hull_meV_per_atom": 0, "cohesive_energy_eV_per_atom": 6.03, "band_gap_eV": 0.0, "states_at_fermi_level_per_eV_per_atom": 0.5, "unenhanced_sommerfeld_coefficient_mJ_per_K2_per_mol_of_atoms": 1.18, "density_g_per_cm3": 10.26, "volume_Å3_per_atom": 26.2, "magnetic_order": "none", "formation_energy_with_spin_orbit_eV_per_atom": -0.796, "band_gap_with_spin_orbit_eV": 0.0, "states_at_fermi_level_with_spin_orbit_per_eV_per_atom": 0.47, "dimensions_of_bonding": 3, "is_polar": false, "nearest_neighbours_Å": {"La–Ir": 2.84, "La–Pt": 2.94}, "neighbours": {"La1": "5 Ir (3 at 2.86 to 2.89 and 2 at 3.38 to 3.46 Å), 1 Pt at 3.41 Å and 5 La at 3.62 to 3.96 Å", "La2": "5 Ir (2 at 2.84 to 2.87 and 3 at 3.37 to 3.38 Å), 1 Pt at 2.94 Å and 5 La at 3.57 to 3.96 Å", "Ir1": "8 La (4 at 2.87 and 4 at 3.38 Å)", "Ir2": "8 La (4 at 2.84 to 2.89 and 4 at 3.37 to 3.46 Å)", "Pt": "8 La (4 at 2.94 and 4 at 3.41 Å)"}, "lowest_mixture_of_other_formulas": [{"formula": "La5Ir3", "space_group": "P4/ncc", "share_of_atoms": 0.381, "formation_energy_eV_per_atom": -0.729, "structure_is_from": "the Materials Project"}, {"formula": "La4Ir3", "space_group": "I-43d", "share_of_atoms": 0.333, "formation_energy_eV_per_atom": -0.76, "structure_is_by_analogy": true}, {"formula": "La2IrPt", "space_group": "P-3m1", "share_of_atoms": 0.286, "formation_energy_eV_per_atom": -1.045, "structure_is_by_analogy": true}], "energy_above_that_mixture_meV_per_atom": -9}, "notes_on_the_results": {"notes": ["The relaxed crystal is itself among the listed phases, one from Alexandria.", "No lower state came from starting with parallel spins."]}, "run_times": {"relaxation_and_ground_state": ["The learned potential PET-MAD, first guess at the structure, which DFT may not use (14 atoms): 10 s on 4 vCPUs (Intel Xeon).", "Our DFT code, r²SCAN single point, 2 runs (14 atoms): 14 s (3×3×3 k-mesh, spin-polarised) and 21 s (96 k-points, light settings) on 4 vCPUs (AMD EPYC).", "Our DFT code, r²SCAN single point, 3 runs (14 atoms): from 14 s (96 k-points, spin-polarised, light settings) to 19 s (256 k-points) on 16 vCPUs (AMD EPYC), summing to 48 s.", "Our DFT code, r²SCAN relaxation (14 atoms, 108 k-points, 5 steps): 23 s on 16 vCPUs (AMD EPYC).", "Our DFT code, r²SCAN single point with band energies (14 atoms, 108 k-points, bands at 87 k-points): 28 s on 16 vCPUs (AMD EPYC).", "Our DFT code, r²SCAN single point with density of states (14 atoms, 4×4×4 k-mesh, 8×8×8 k-mesh for the density of states): 22 s on 16 vCPUs (AMD EPYC).", "Our DFT code, r²SCAN+SOC single point with density of states (14 atoms, 4×4×4 k-mesh, 8×8×8 k-mesh for the density of states): 87 s on 16 vCPUs (AMD EPYC).", "Together these used 58 vCPU-minutes."]}}